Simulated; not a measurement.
{"formula": "PtAg14Au", "space_group": "Amm2", "property": "Bader charges", "method": {"name": "r²SCAN, with Bader's analysis of the density", "program": "our DFT code", "known_error": "In our tests on over 100 crystals, our DFT code's and VASP's mean charges of an element differed by 0.01 e in the median, and by about 0.3 e at most, in perchlorates, where our DFT code's match a calculation with all the electrons."}, "notes": ["Sites are numbered by element in the order of the structure's list, and are given only where an element's atoms differ by 0.05 e or more.", "A Bader charge is not an oxidation state: in a salt it's usually smaller, and in an alloy it also counts how the atoms share the space.", "Our own script averages the atoms' charges, and gives any maximum of the density on a bond between two like atoms of a non-metal or metalloid to those atoms.", "Electrons between the atoms, as in an electride, count as an atom's unless the density has a maximum there.", "The values leave out spin–orbit coupling."], "values": {"mean_charges_e": {"Pt": -0.45, "Ag": 0.05, "Au": -0.28}, "charges_of_unlike_sites_e": {"Ag1": 0.01, "Ag2": 0.0, "Ag3": 0.04, "Ag4": 0.05, "Ag5": 0.13, "Ag6": 0.0, "Ag7": 0.07}, "mean_basin_volumes_Å3": {"Pt": 19.6, "Ag": 16.8, "Au": 19.1}}, "structure": {"cell": {"a": 9.476, "b": 5.769, "c": 10.021}, "sites": [["Pt", "2a", 0, 0, 0], ["Ag", "2b", 0.5, 0, 0.1675], ["Ag", "2b", 0.5, 0, 0.6674], ["Ag", "4c", 0.2491, 0, 0.8347], ["Ag", "4c", 0.2516, 0, 0.3339], ["Ag", "4d", 0, 0.2496, 0.2505], ["Ag", "4e", 0.5, 0.2501, 0.4177], ["Ag", "8f", 0.2483, 0.2486, 0.0838], ["Au", "2a", 0, 0, 0.4996]], "relaxed_in": "r²SCAN", "starting_structure": "a calculated one from the Alexandria database"}, "ground_state": {"method": "r²SCAN", "program": "our DFT code", "energy_above_hull_meV_per_atom": 10, "magnetic_order": "none"}, "run_times": {"this_property": ["Our DFT code, r²SCAN single point with Bader charges (16 atoms, 768 k-points): 83 s on 16 vCPUs (Intel Xeon)."]}}